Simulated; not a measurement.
{"formula": "C18H36Cl4N8O6Pt", "space_group": "P-1", "property": "band gap", "method": {"name": "HSE06, without phonons or spin–orbit coupling, but for the values that name the coupling", "program": "dft", "known_error": ""}, "notes": ["If this gap lies between the filled and the empty d levels of Pt, excitations within that shell can absorb light far below it.", "The change that spin–orbit coupling makes to the gap is from HSE06 made self-consistent with it.", "Coordinates of k are in the reciprocal axes of the conventional cell."], "caution": "The crystal's structure or ground state is in some doubt; see the notes after the results.", "structure": {"cell": {"a": 6.885, "b": 8, "c": 13.722, "alpha": 104.74, "beta": 98.55, "gamma": 95.78}, "sites": [["N", "2i", 0.1913, 0.4978, 0.7563], ["N", "2i", 0.2077, 0.9755, 0.1139], ["N", "2i", 0.323, 0.7871, 0.4631], ["N", "2i", 0.4233, 0.0234, 0.2904], ["H", "2i", -0.0305, 0.541, 0.393], ["H", "2i", -0.0475, 0.6151, 0.7051], ["H", "2i", 0.191, 0.3442, 0.8553], ["H", "2i", 0.1624, 1.0002, 0.5569], ["H", "2i", 0.1837, 0.0355, 0.6922], ["H", "2i", 0.1778, 0.6673, 0.6642], ["H", "2i", 0.2262, 0.183, 0.4264], ["H", "2i", 0.2132, 0.0673, 0.1814], ["H", "2i", 0.2749, 0.7174, 0.9666], ["H", "2i", 0.2943, 0.5953, 0.0578], ["H", "2i", 0.3164, 0.1864, 0.6443], ["H", "2i", 0.241, 0.6671, 0.3238], ["H", "2i", 0.363, 0.3543, 0.3959], ["H", "2i", 0.3568, 0.3669, 0.5259], ["H", "2i", 0.4315, 0.6986, 0.821], ["H", "2i", 0.4635, 0.4943, 0.8446], ["H", "2i", 0.5125, 0.7142, 0.0382], ["H", "2i", 0.478, 0.5222, 0.7222], ["Pt", "1a", 0, 0, 0], ["C", "2i", 0.0972, 0.3838, 0.7955], ["C", "2i", 0.0813, 0.563, 0.6783], ["C", "2i", 0.2623, 0.0478, 0.6303], ["C", "2i", 0.3287, 0.8658, 0.1214], ["C", "2i", 0.361, 0.2786, 0.4518], ["C", "2i", 0.3545, 0.7137, 0.0401], ["C", "2i", 0.4031, 0.5573, 0.7877], ["C", "2i", 0.4349, 0.9494, 0.632], ["C", "2i", 0.4605, 0.8129, 0.5427], ["O", "2i", 0.0813, 0.6768, 0.2311], ["O", "2i", 0.3535, 0.6657, 0.3794], ["O", "2i", 0.4523, 0.8823, 0.2097], ["Cl", "2i", 0.1219, 0.2974, 0.0578], ["Cl", "2i", 0.2091, 0.9672, 0.8802]], "relaxed_in": "r²SCAN+rVV10", "starting_structure": "a measured one from the Crystallography Open Database"}, "values": {"band_gap_eV": 3.29, "gap_type": "direct", "valence_top_at": "zone-boundary point k = (0.5, 0, 0)", "conduction_bottom_at": "zone-boundary point k = (0.5, 0, 0)", "least_direct_gap_eV": 3.29, "band_gap_with_spin_orbit_eV": 3.34, "least_direct_gap_with_spin_orbit_eV": 3.34}, "ground_state": {"method": "r²SCAN+rVV10", "program": "dft", "energy_above_hull_meV_per_atom": 299, "band_gap_eV": 2.32, "band_gap_with_spin_orbit_eV": 2.36, "magnetic_order": "none"}, "notes_on_the_results": {"notes": ["The remaining notes are on the crystal's structure and ground state.", "The crystal's relaxation moved far from the starting structure.", "Its volume ends 8% smaller than in the measured structure from which it began. The calculation leaves out thermal and zero-point expansion."]}, "run_times": {"this_property": ["HSE06 single point with band energies (73 atoms, 12 k-points, bands at 6 k-points): 70 s on 32 vCPUs (Intel Xeon).", "HSE06 single point with band energies (73 atoms, 6 k-points, bands at 1 k-point): 49 s on 16 vCPUs (Intel Xeon).", "HSE06+SOC single point with band energies (73 atoms, 6 k-points, bands at 1 k-point): 1.7 min on 32 vCPUs (Intel Xeon).", "Together these used 1.7 vCPU-hours."]}}